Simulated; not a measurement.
{"formula": "Pb2VO2(SeO3)2Cl", "space_group": "P2_1", "property": "the band gap in LAK, TASK, mTASK or HLE17, semilocal stand-ins for a hybrid", "method": {"name": "a meta-GGA made for gaps, starting from the crystal as relaxed in r²SCAN", "program": "VASP 6.6.1", "settings": {"functional": "TASK"}, "run_in": "TASK", "in_general": "Each meta-GGA is self-consistent on the ground state's structure and magnetic order, without spin–orbit coupling. Against measured gaps, our mean signed errors for s–p semiconductors and for insulators over 4.5 eV were: TASK +0.1 and −0.5 eV, mTASK +0.4 and +0.5, LAK −0.2 and −2.4, HLE17 −0.3 and −1.7, and r²SCAN −0.6 and −2.5. All were low for oxides with empty d shells, and TASK averaged −0.7 in oxides and fluorides. VASP gives the levels, and our own scripts find the band edges. Any check in GPAW calls Libxc through a wrapper of our own for LAK and HLE17, and makes some of its PAW files afresh.", "caveats": ["With Tl, Pb or Bi, TASK's gaps lay 0.9 eV over the measured ones on average in our 15 tests, partly for want of spin–orbit coupling."]}, "notes": ["With Tl, Pb or Bi, TASK's gaps lay 0.9 eV over the measured ones on average in our 15 tests, partly for want of spin–orbit coupling."], "structure": {"cell": {"a": 8.404, "b": 5.297, "c": 10.774, "beta": 112.11}, "sites": [["Pb", "2a", 0.1771, 0, 0.1862], ["Pb", "2a", 0.2982, 0.4585, 0.5028], ["V", "2a", 0.3517, 0.4724, 0.94], ["Se", "2a", 0.1265, 0.963, 0.8052], ["Se", "2a", 0.4897, 0.4534, 0.2737], ["Cl", "2a", 0.1212, 0.9408, 0.4424], ["O", "2a", 0.0864, 0.4136, 0.2555], ["O", "2a", 0.1352, 0.2333, 0.8939], ["O", "2a", 0.1843, 0.7366, 0.934], ["O", "2a", 0.3268, 0.3848, 0.127], ["O", "2a", 0.3341, 0.5108, 0.7862], ["O", "2a", 0.4188, 0.709, 0.334], ["O", "2a", 0.4409, 0.2278, 0.3698], ["O", "2a", 0.4734, 0.1547, 0.969]], "relaxed_in": "r²SCAN", "starting_structure": "a measured one from the Crystallography Open Database"}, "values": {"band_gap_in_TASK_in_eV": 1.86, "excess_of_the_least_direct_gap_over_the_band_gap_in_TASK_in_eV": 0.05}, "notes_on_the_results": {"notes": ["Band gap in TASK, by VASP, on the structure that r²SCAN gave: 1.86 eV, indirect, from a point near k = (0, 0.31, 0.5) to Γ. The least direct gap is 1.91 eV, at the zone-boundary point k = (0, 0, 0.5). Here k is in the reciprocal axes of the conventional cell.", "Band gap in r²SCAN itself, by our DFT code in the ground state: 1.60 eV, indirect, from a point near k = (0, 0.36, 0.5) to Γ."]}, "run_times": {"this_calculation": ["VASP, TASK ground state and band-edge search (28 atoms, 24 k-points): 23 min on 16 vCPUs (AMD EPYC)."]}}